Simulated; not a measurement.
{"formula": "AgSbF6", "space_group": "Ia-3", "property": "point defect", "of": {"defect": "Sr on Ag's site"}, "method": {"name": "r²SCAN supercell at one k-point, searched from several starting structures in PBEsol, corrected for its size, and set against HSE06's band edges", "program": "VASP 6.6.1, with our DFT code for the band edges and the permittivity, and pydefect 0.10.1 for the correction"}, "notes": ["The remaining notes are on the crystal's structure and ground state.", "r²SCAN puts Cu's and Ag's filled d levels too high, so such a compound's gap is typically 1 to 2 eV too narrow, and can close.", "With spin–orbit coupling a gap in r²SCAN is usually too narrow, so it needn't be nearer the real one than the gap without."], "caution": "Some of these results are doubtful; see the notes after them.", "structure": {"cell": {"a": 9.72}, "sites": [["Ag", "8a", 0, 0, 0], ["Sb", "8b", 0.25, 0.25, 0.25], ["F", "48e", 0.1039, 0.1361, 0.3118]], "relaxed_in": "r²SCAN", "starting_structure": "a measured one from the Crystallography Open Database"}, "values": {"host_band_gap_eV": 3.73, "stable_charges": null, "transition_levels": [{"charges": "+1/0", "above_valence_band_eV": null, "below_conduction_band_eV": null}, {"charges": "0/-1", "above_valence_band_eV": null, "below_conduction_band_eV": null}], "formation_energy_with_fermi_level_at_valence_band_top_eV": {"+1": -2.41, "0": null, "-1": 4.03}, "formation_energy_with_fermi_level_in_mid_gap_eV": -0.54, "growth_for_these_energies": {"favours_the_defect": "most", "chemical_potentials_from_elements_at_0_K_eV": {"Sr": -7.67, "Ag": 0.0}, "in_equilibrium_with": ["solid SrSbF₇ (structure by analogy)", "solid SrSbF₅ from the Materials Project"]}, "unpaired_electrons": {"+1": 0, "0": 1, "-1": 0}}, "ground_state": {"method": "r²SCAN", "program": "our DFT code", "energy_above_hull_meV_per_atom": 0, "magnetic_order": "none"}, "notes_on_the_results": {"notes": ["Charges from +1 to −1 were calculated, in a supercell of 64 atoms whose images lie 9.7 Å apart. There, at one mean-value k-point, away from Γ, VASP relaxed eleven defect structures with PBEsol, and then, with r²SCAN, the best at each charge that the defect held. A relaxation stops, often at its first step in the second functional, once it is predicted to gain under 4 meV more in the first or 8 meV in the second, and that gain is counted. One that runs out of steps may have up to 50 meV left. The size correction (after Kumagai and Oba) uses a static permittivity taken as 10.2. In our DFT code's perturbation theory with r²SCAN a polar vibration is too near zero in frequency to fix the permittivity, and that vibration is taken as real and very soft.", "Aligned by the mean electrostatic potential, HSE06's valence-band top lies 1.08 eV below r²SCAN's, and its conduction-band bottom 0.55 eV above r²SCAN's, whose gap is 2.10 eV with the supercell's settings. These values leave out spin–orbit coupling, which narrows the ground state's gap by 0.15 eV. Unless it is said below, a deep level stays put while those edges move, so its depth changes by that edge's shift.", "The charges' crossing (+1/−1) lies 3.22 eV above the valence-band top.", "At a charge of +1, it has 9 F at 2.51 to 2.78 Å, where Ag had 6 F at 2.47 Å, and lies 0.5 Å off the site. At a charge of −1, it has 9 F at 2.45 to 2.66 Å, where Ag had 6 F at 2.47 Å, and lies 0.8 Å off the site. At a charge of 0 the defect has the localised electron. 31% of its orbital is on one Sb, with 51% in all on six F nearby. The Sb's 6 bonds to F, of 1.88 to 1.93 Å, lengthen by between 0.09 and 0.13 Å.", "The following capture's numbers are only for information, and aren't settled, since the energy of one of its two charges isn't. At a charge of 0 the defect can capture a hole from the valence-band top, which frees 2.91 eV. The atoms then move, by 2.9 amu^½ Å in mass-weighted distance, and give 1.26 eV to phonons, so the emission peaks at 1.65 eV. Of that relaxation, 0.45 eV is the correction for the cell's size, mostly for the ions' polarisation beyond it. The motion and its forces are only those within the cell. By the forces that set off that motion, the phonons' mean energy is 51 meV, and so the Huang–Rhys factor is 25. That makes the band 0.60 eV wide at half its height in the cold, and 0.69 eV at 300 K. The two states' parabolas cross 0.54 eV up, which is the classical barrier to capture without light. Any error in HSE06's gap passes into these energies.", "At a charge of −1 the extra electrons spread widely from each of the search's usual starting structures that settled in PBEsol, whose conduction band lies too low. So three distorted starting structures were relaxed again at a k-point where that band lies 1.02 eV higher. The lowest structure that kept those electrons localised was relaxed in r²SCAN at the usual k-point, and kept them there too.", "At a charge of 0 the electron is loosely trapped. In our tests such ones came out up to 1.1 eV deeper than in HSE06, so that charge's energy and levels aren't settled.", "These numbers aren't settled, and are only for information. The charges that came out stable are +1, 0 and −1. With the Fermi level at the valence-band top, the formation energy came out at 0.51 eV at a charge of 0. A localised carrier's energy is from an orbital of the distorted cell without it, and moves with its band edge from r²SCAN to HSE06. Counted from the valence-band top, the runs put the level (+1/0) at 2.92 eV and the level (0/−1) at 3.52 eV.", "F₂ is taken as no richer than at 1000 K and 1 bar, and all else is at 0 K. With the Fermi level less than 2.41 eV above the valence-band top its energy is below zero, so it would form until it had pushed the Fermi level back.", "Only the nearest neighbours are listed, so longer bonds may be left out. HSE06 often makes so wide a gap too narrow, by a few tenths of an eV or, in the widest, by over 2 eV, so levels may lie further from one edge or both than is given, and one just inside the true gap may be missed. The edges' error also passes into the formation energies of charged states, and of those with a shallow or localised carrier.", "The remaining notes are on the crystal's structure and ground state.", "Learned potentials relaxed some other structures of this formula and put them higher, and DFT didn't calculate them, so one may still be lower.", "The ground state's band edges weren't searched for again with spin–orbit coupling, so its gap with that may be too wide."], "on_the_method": {"known_error": "Twenty donors' levels were 0.15 eV from measured ones on average, but the seven deeper than 0.1 eV were 0.4 off and the worst 1.4; formation energies were 0.5 eV off for Schottky and Frenkel pairs, nearly all in halides, and a like calculation of neutral oxygen vacancies was 0.8 eV off."}}, "run_times": {"this_property": ["Our DFT code, r²SCAN single point (32 atoms, 5×5×5 k-mesh): 13 s on 16 vCPUs (Intel Xeon).", "Our DFT code, HSE06 single point (32 atoms, 3×3×3 k-mesh): 46 s on 16 vCPUs (Intel Xeon).", "Our DFT code, r²SCAN single point with band energies (32 atoms, 4×4×4 k-mesh, bands at 4 k-points): 21 s on 4 vCPUs (Intel Xeon).", "Our DFT code, r²SCAN DFPT Γ-point phonons, permittivity and Born charges with their ground state (32 atoms, 32 k-points, further k-points of its own for the field's response): 2.2 min on 16 vCPUs (AMD EPYC).", "pydefect, finite-size charge corrections, 20 runs: 2 to 4 s each on 4 vCPUs (AMD EPYC), summing to 49 s.", "Its runs, timed or not, include those on the perfect crystal, and any on an element, but not those behind its hull of competing phases."]}}